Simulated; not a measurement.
{"formula": "Ca2Ag4Zn3Al", "space_group": "P-4m2", "property": "plasma frequency and Fermi velocity", "method": {"name": "r²SCAN", "program": "The DFT code and BoltzTraP2 26.3.1", "known_error": "In our tests on 28 metals, its plasma frequencies missed the measured ones by 13% in the median and were mostly too high, most of all in the magnets Fe and FeSn, at 1.7 and 2.6 times the measured."}, "notes": ["BoltzTraP2 interpolated the bands from 654 irreducible k-points. The sums over the Fermi surface are at 300 K, without spin–orbit coupling. The plasma frequency is Drude's, unscreened. All electrons are taken to have one mean free path λ, which isn't calculated. Correlations that make electrons heavier are left out."], "structure": {"cell": {"a": 4.219, "c": 11.376}, "sites": [["Ca", "2g", 0, 0.5, 0.2514], ["Ag", "1a", 0, 0, 0], ["Ag", "1b", 0.5, 0.5, 0], ["Ag", "2g", 0, 0.5, 0.639], ["Zn", "1c", 0.5, 0.5, 0.5], ["Zn", "2g", 0, 0.5, 0.8632], ["Al", "1d", 0, 0, 0.5]], "relaxed_in": "r²SCAN", "starting_structure": "a calculated one from the Alexandria database"}, "values": {"plasma_frequency_eV": 5.67, "rms_fermi_velocity_1e5_m_per_s": 7.37, "resistivity_times_mean_free_path_1e-16_ohm_m2": 12.1, "lowest_plasma_frequency_eV": 4.69, "highest_plasma_frequency_eV": 6.1, "resistivity_times_mean_free_path_along_best_axis_1e-16_ohm_m2": 10.3, "resistivity_times_mean_free_path_along_worst_axis_1e-16_ohm_m2": 18.7}, "ground_state": {"method": "r²SCAN", "program": "dft", "energy_above_hull_meV_per_atom": 55, "magnetic_order": "none"}, "notes_on_the_results": {"notes": ["The plasma frequency is 6.10 eV in the ab plane and 4.69 along c, with a root mean square of 5.67. On their own k-mesh, these sums have 0.46 states per eV and atom at the Fermi level.", "The resistivity times λ is 10.3 × 10⁻¹⁶ Ω m² in the ab plane and 18.7 along c, with a harmonic mean of 12.1."]}, "run_times": {"this_property": ["r²SCAN single point with band energies (10 atoms, 256 k-points, bands at 50 k-points): 25 s on 4 vCPUs (AMD EPYC).", "r²SCAN single point with band energies, 6 runs (10 atoms, 256 k-points): from 12 s (bands at 105 k-points) to 37 s (bands at 320 k-points) on 16 vCPUs (AMD EPYC), summing to 2.6 min.", "BoltzTraP2, band interpolation and Boltzmann transport, 4 runs (10 atoms, 10 bands): from 8 s (50 irreducible k-points) to 16 s (654 irreducible k-points) on 4 vCPUs (AMD EPYC), summing to 46 s.", "Together these used 47 vCPU-minutes."]}}